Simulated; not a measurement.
{"formula": "MnWO4", "space_group": "P2/c", "property": "relaxed structure and ground state", "method": {"name": "revPBE+D3", "program": "dft", "in_general": "The crystal is relaxed with density functional theory in a plane-wave PAW code, using revPBE+D3, with spin. That is revPBE, a GGA functional, with the D3(BJ) correction for dispersion forces. DFT starts from a learned potential's guess (PET-MAD or PET-OMat) where that lies near the starting structure, and from the starting structure too where the guess goes far. A few collinear magnetic orders are tried wherever a moment survives, and the relaxation keeps the starting symmetry unless such an order lowers it. All this is at 0 K, for perfectly ordered crystals, without zero-point energy, spin–orbit coupling or a Hubbard U."}, "caution": "Some of these results are doubtful; see the notes after them.", "structure": {"cell": {"a": 4.753, "b": 5.759, "c": 4.996, "beta": 91.07}, "sites": [["Mn", "2e", 0, 0.1787, 0.25], ["W", "2f", 0.5, 0.679, 0.25], ["O", "4g", 0.2447, 0.1242, 0.5999], ["O", "4g", 0.2831, 0.3947, 0.0602]], "relaxed_in": "revPBE+D3", "starting_structure": "a measured one from the Crystallography Open Database", "before_relaxation": {"space_group": "P2/c", "cell": {"a": 4.828, "b": 5.761, "c": 4.997, "beta": 91.14}, "sites": [["Mn", "2e", 0, 0.1849, 0.25], ["W", "2f", 0.5, 0.68, 0.25], ["O", "4g", 0.25, 0.125, 0.608], ["O", "4g", 0.289, 0.398, 0.059]]}}, "values": {"volume_Å3_per_atom": 11.4, "density_g_per_cm3": 7.35, "formation_energy_eV_per_atom": -1.941, "band_gap_eV": 1.35, "least_direct_gap_eV": 1.44, "magnetic_order": "antiferromagnetic", "net_spin_moment_μB_per_formula_unit": 0.0, "largest_atomic_spin_moment_μB": 3.94}, "measured": ["Measured at an unlisted temperature: a = 4.828 Å, b = 5.761 Å, c = 4.997 Å and β = 91.14° (Zeitschrift für Kristallographie 207, 193, 1993; COD 9013908). The relaxed volume is 1.6% smaller. In the measured cell, the relaxed fractional coordinates put every atom within 0.05 Å of its measured place."], "notes_on_the_results": {"notes": ["Relaxed MnWO₄: space group P2/c, 12 atoms in the primitive cell, 11.40 Å³ per atom, 7.35 g/cm³", "Neighbours: Mn has 6 O (2 at 2.07, 2 at 2.11 and 2 at 2.23 Å) [MnO₆ octahedron, angles 77 to 106°]. W has 6 O (2 at 1.81, 2 at 1.92 and 2 at 2.15 Å) [WO₆ octahedron, uneven bonds, angles 75 to 103°]. O1 has 1 W at 1.81 Å and 2 Mn at 2.11 and 2.23 Å. O2 has 2 W at 1.92 and 2.15 Å and 1 Mn at 2.07 Å. The shortest Mn–Mn distance is 3.24 Å, W–W 3.24 Å and Mn–W 3.51 Å.", "Formation energy: −1.941 eV per atom, from antiferromagnetic γ-Mn (space group I4/mmm, not its usual form), bcc W (space group Im-3m) and O₂ molecules.", "D3's coefficients for Mn aren't steady in this crystal. As its lengths go from 85% to 102%, their change moves D3's energy by 126 meV per atom, by the program s-dftd3. In our tests of HSE06+D3, crystals in which it moved by over 8 meV per atom typically came out 2% larger in volume than in r²SCAN+rVV10, and others 3% smaller. So this cell and its energy may be false.", "Magnetism: antiferromagnetic, with no net moment. Spins are parallel out to 4.46 Å, and opposed in all of the Mn–Mn pairs at 4.75 Å and in none at 5.00 Å. The spins form alternating (100) layers, 4.8 Å apart. The moments within atomic spheres, whose radii are about 0.4 of each atom's shortest bond and so grow with it, are Mn ±3.94 μB.", "This is the lowest state found from 14 collinear starts. On the structure relaxed from parallel spins, rougher runs with fewer k-points give the states these energies in meV per Mn, by the share of Mn–Mn pairs that are opposed: half at 3.25 Å and half at 4.77 Å, −39; this order (none at 3.25 Å and all at 4.77 Å), −39; half at 3.25 Å and none at 4.77 Å, −34; half at 3.25 Å and all at 4.77 Å, −34; all at 3.25 Å and none at 4.77 Å, −34; parallel, 0. With each relaxed and with the full k-points, this state lies 40 meV per Mn below parallel spins. The order that is lowest in the list has no final run to set against this one, so the pattern of the opposed spins is in doubt. The list leaves out further states, from −34 up.", "By our own fit to the orders' energies, the Mn–Mn pairs at 3.25 Å favour opposed spins, yet this order has them parallel. So a non-collinear order, which this search leaves out, may be lower.", "Band gap (revPBE+D3): 1.35 eV, indirect. The least direct gap is 1.44 eV. That is in the zone of the magnetic cell, which is twice as large as the crystal's primitive cell and folds its bands."], "on_the_method": {"caveats": ["The order that is lowest in the list has no final run to set against this one, so the pattern of the opposed spins is in doubt.", "By our own fit to the orders' energies, the Mn–Mn pairs at 3.25 Å favour opposed spins, yet this order has them parallel. So a non-collinear order, which this search leaves out, may be lower.", "D3's coefficients for Mn aren't steady in this crystal. As its lengths go from 85% to 102%, their change moves D3's energy by 126 meV per atom, by the program s-dftd3. In our tests of HSE06+D3, crystals in which it moved by over 8 meV per atom typically came out 2% larger in volume than in r²SCAN+rVV10, and others 3% smaller. So this cell and its energy may be false.", "D3's coefficients change steeply with this crystal's size, which may have given it a false cell, energy, modulus or magnetic order."]}}, "run_times": {"this_calculation": ["revPBE+D3 single point, 15 runs (spin-polarised): from 10 s (12 atoms, 90 k-points, light settings) to 47 s (24 atoms, 45 k-points, light settings) on 4 vCPUs (Intel Xeon), summing to 6.6 min.", "revPBE+D3 single point, 7 runs (spin-polarised): from 5 s (24 atoms, 48 k-points, light settings) to 29 s (48 atoms, 30 k-points, light settings) on 16 vCPUs (Intel Xeon), summing to 79 s.", "revPBE+D3 relaxation, 2 runs (spin-polarised, 8 steps): 28 s (24 atoms, 36 k-points) and 83 s (12 atoms, 150 k-points) on 16 vCPUs (Intel Xeon).", "revPBE+D3 single point with band energies, 3 runs (24 atoms, 144 k-points, spin-polarised): from 27 s (bands at 60 k-points) to 45 s (bands at 35 k-points) on 16 vCPUs (Intel Xeon), summing to 1.8 min.", "s-dftd3, D3 dispersion energies at several volumes (12 atoms): 1 s on 4 vCPUs (AMD EPYC).", "Together these used 1.8 vCPU-hours."]}}